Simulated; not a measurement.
{"material": "amorphous SiO₂/largely crystalline HfO₂ with an oxide layer of 75% Ti and 25% Tb", "family": "dipole layers between amorphous silica and largely crystalline hafnia", "design": {"dopant": "Tb", "codopant": "Ti", "share": 75}, "added_cations_1e14_per_cm2": {"Tb": 1.81, "Ti": 5.44}, "method": "Learned potentials made this structure. NEP89 quenched the two films, and PET-MAD relaxed them, and then, with every mass set to 25 u, melted the middle of the stack at 5000 K, held it at 3200 K for 4.5 ps, cooled it to 1400 K in 9 ps and then to 100 K, and relaxed it. r²SCAN in our DFT code at 500 eV (PAW, Γ point, dipole correction) then relaxed it for up to 12 steps, towards 0.12 eV/Å. Atoms tagged 0 stayed where the potentials put them, and those tagged 2 moved as one body. The undoped stacks' and crystalline oxides' values were calculated beforehand in our DFT code, with the same PAW files. A threshold shift is the vacuum step of a blank, which is the same stack with a layer of HfO₂, less this stack's. The learned potential is poor for open 4f shells, so it melted Y in place of Tb, and only the DFT relaxation tells the two apart. There Tb is trivalent, with its 4f electrons held in the core, so their levels are left out of the gap.", "check_against_measurements": "This method missed its check: for six elements, differences between mean shifts were 0.32 V off, where 0.25 was allowed and predicting no change gives 0.44. That supports a large change's direction, and not its size. The other quantities are unchecked. No measured shift was compared for Tb. Measured with Ti alone, in other stacks: about +0.25 V for 1 nm of its oxide (Maeng et al., Applied Physics Letters 96, 082905, 2010).", "limits": "There is no silicon channel, gate metal or fixed charge, and the layer was put at the interface by hand. The potentials have no explicit long-range electrostatics. PET-MAD's energies favour large dipoles more than r²SCAN's do, so it probably exaggerates differences between layers. The slab's free faces can set its gap. The melt's height is fixed by an assumed volume for each oxide, which the added thickness mostly repeats.", "note": "This is one small glass. Its step scatters from glass to glass by 0.6 to 1.2 V, depending on the layer, so only the mean of many is a prediction. A state's shares are as our DFT code divides it among the atoms, and another division would give other shares.", "caution": "Some of these results are doubtful; see the notes after them.", "zero_of_the_shifts": "The blank only adds HfO₂ to HfO₂, which should shift nothing, yet its vacuum step lies 0.26 ± 0.05 V from that of the stack with no layer, for an unknown cause. So the zero of these shifts is unsure by about that much, and those from the blank were mostly more negative than the measured ones. This layer's mean shift is negative from the blank and positive from the stack with no layer, so the calculation doesn't show which way it moves a threshold.", "threshold_shift_of_all_cells_V": {"mean": -0.127, "standard_error": 0.06, "cells": 128, "mean_from_the_stack_with_no_layer": 0.138}, "r2SCAN": {"vacuum_step_hafnia_less_silica_eV": -0.67, "slab_gap_eV": 3.361, "highest_filled_state_shares": {"O": 0.95, "Si": 0.0, "Hf": 0.05, "Tb": 0.0, "Ti": 0.0}, "lowest_empty_state_shares": {"O": 0.18, "Si": 0.0, "Hf": 0.04, "Tb": 0.0, "Ti": 0.77}, "threshold_shift_V": -0.126, "largest_force_left_eV_per_angstrom": 0.281, "dopants": {"Tb": {"effective_coordination_number": 4.7, "oxygen_bond_angstrom": 2.223, "share_of_its_oxygens_on_Si": 0.22, "share_of_its_oxygens_on_Hf": 0.44}, "Ti": {"effective_coordination_number": 4.33, "oxygen_bond_angstrom": 1.874, "share_of_its_oxygens_on_Si": 0.0, "share_of_its_oxygens_on_Hf": 0.8}}, "Si_O_Si_bridges": 47, "oxygens_on_one_Si": 2, "O_O_bonds": 0}, "structure_from_the_learned_potentials": {"cell_angstrom": [10.5, 10.5, 29.0], "elements": "O Si O O Si O O O Si O O O Si Si O O Si O O Si Si Si O O O O O O O Si Si O O Si O Si Si O Si O O O O O O O Si O O Si O Si O Si O Si O O O Si O O O Si O O Si Si O O O O O O Hf O O Hf O Hf O Hf O O Hf O O O O O O Hf O O Hf Hf O O Hf O Hf O O O O O O Hf Hf Hf O Hf O Hf Hf O Hf O O O O Hf O O O Hf Hf O O Hf O O O Hf O O Hf O O O Hf O O O O O O Tb Ti O O Ti Ti O O O Ti O O O O Tb O O O Ti Ti", "tags": "11101001111001111000000001101101110011010000100011111010011010010000101122212222121121212211212111112211211111222112112211221221122212111222122111111111111111111111111", "positions_angstrom": [[0.202, 8.688, 12.483], [9.182, 9.309, 12.269], [5.891, 6.084, 9.181], [5.727, 4.44, 7.336], [3.942, 8.192, 11.603], [9.86, 3.636, 5.936], [4.069, 10.345, 7.675], [9.18, 9.483, 10.588], [0.986, 1.984, 11.877], [6.89, 3.868, 9.716], [5.396, 7.731, 12.198], [3.89, 1.062, 5.332], [5.192, 7.603, 6.12], [6.276, 0.952, 10.818], [0.717, 4.969, 9.95], [3.164, 5.82, 9.214], [1.576, 6.163, 9.292], [2.062, 2.992, 5.685], [9.553, 6.292, 6.094], [6.739, 4.906, 8.494], [4.602, 10.347, 6.13], [10.162, 10.208, 6.562], [0.714, 2.523, 7.872], [4.682, 3.587, 5.248], [3.867, 2.398, 7.591], [8.596, 10.417, 13.268], [2.524, 1.635, 12.266], [0.279, 1.008, 5.765], [8.928, 2.346, 9.114], [8.454, 8.625, 9.392], [3.622, 2.554, 5.971], [1.206, 7.466, 10.229], [5.089, 1.383, 11.882], [6.777, 8.296, 11.566], [6.201, 0.14, 6.297], [4.479, 6.776, 8.964], [1.097, 7.484, 11.864], [0.571, 1.555, 10.339], [4.22, 1.172, 8.617], [3.275, 1.043, 9.902], [7.399, 4.626, 5.36], [4.439, 8.884, 5.422], [8.222, 4.952, 7.807], [5.248, 6.187, 5.326], [5.73, 1.185, 9.306], [1.017, 6.368, 7.802], [5.783, 4.693, 5.744], [9.318, 7.638, 8.43], [10.049, 5.794, 16.221], [0.064, 4.709, 11.408], [3.613, 9.748, 11.852], [3.6, 0.807, 11.48], [0.108, 1.264, 12.947], [8.778, 4.847, 6.261], [6.522, 9.926, 11.318], [7.301, 9.563, 6.8], [8.658, 9.953, 6.021], [3.217, 10.01, 16.144], [2.677, 7.424, 12.282], [10.303, 7.266, 7.186], [7.524, 1.895, 11.238], [10.142, 0.188, 8.116], [4.367, 7.405, 7.491], [8.161, 3.094, 10.322], [7.586, 9.566, 8.402], [0.325, 8.695, 6.532], [10.347, 1.604, 8.884], [0.586, 2.57, 6.257], [9.058, 4.142, 11.171], [6.732, 8.081, 6.397], [7.325, 7.738, 10.152], [4.197, 7.986, 10.014], [8.724, 9.302, 21.737], [5.225, 6.58, 21.937], [1.726, 8.054, 23.322], [3.302, 4.808, 16.774], [3.467, 1.658, 23.746], [10.471, 0.217, 22.216], [5.218, 4.05, 21.74], [10.472, 5.466, 22.223], [0.041, 9.704, 15.942], [5.227, 8.053, 23.327], [2.993, 5.362, 19.7], [8.781, 7.805, 15.081], [6.973, 0.216, 22.224], [6.115, 1.997, 15.746], [6.97, 1.655, 23.751], [10.463, 2.641, 19.941], [10.475, 9.349, 23.69], [1.723, 6.579, 21.934], [0.235, 6.114, 12.297], [8.691, 3.848, 19.678], [1.721, 1.33, 21.93], [7.753, 10.438, 15.914], [8.719, 2.802, 23.327], [1.91, 8.728, 19.686], [3.724, 7.848, 19.278], [5.935, 2.778, 18.232], [6.998, 1.275, 17.442], [3.529, 10.3, 19.951], [1.719, 2.801, 23.324], [6.978, 9.349, 23.7], [5.556, 9.31, 14.772], [1.607, 7.247, 17.839], [3.474, 6.909, 23.746], [5.188, 0.054, 17.813], [0.955, 4.413, 17.89], [5.173, 3.707, 16.731], [10.31, 1.142, 18.62], [1.842, 8.51, 16.232], [10.471, 1.654, 23.747], [3.472, 5.466, 22.221], [8.724, 6.58, 21.936], [3.181, 0.813, 17.883], [1.661, 3.807, 19.697], [8.722, 1.332, 21.934], [10.374, 6.238, 18.259], [8.498, 2.178, 18.541], [3.477, 9.352, 23.698], [10.476, 6.907, 23.751], [1.608, 9.921, 18.144], [8.764, 8.98, 19.689], [5.23, 9.3, 21.741], [5.223, 1.328, 21.937], [7.182, 5.192, 20.089], [8.726, 8.053, 23.324], [6.972, 5.465, 22.225], [10.331, 5.189, 20.055], [1.137, 7.386, 14.778], [3.472, 0.216, 22.22], [6.962, 4.098, 23.701], [1.729, 9.301, 21.737], [1.024, 1.692, 17.089], [5.219, 2.804, 23.326], [7.032, 7.83, 19.93], [10.436, 10.374, 20.158], [5.404, 9.222, 19.534], [8.713, 4.052, 21.743], [6.976, 6.906, 23.752], [1.719, 4.05, 21.74], [7.013, 6.438, 18.456], [10.464, 4.098, 23.697], [3.468, 4.101, 23.698], [5.254, 5.57, 18.077], [8.059, 8.101, 12.515], [8.771, 7.657, 17.868], [8.788, 2.644, 15.892], [6.649, 0.504, 14.124], [1.934, 3.398, 16.528], [2.66, 2.275, 19.124], [6.031, 8.208, 17.673], [4.868, 8.982, 16.344], [3.547, 6.198, 18.088], [1.14, 3.29, 15.025], [8.956, 5.012, 14.174], [0.949, 3.589, 12.09], [8.889, 9.074, 16.367], [3.551, 2.325, 16.535], [8.867, 10.228, 18.082], [8.577, 5.026, 18.01], [6.768, 4.769, 16.025], [10.371, 1.418, 15.015], [3.712, 7.535, 16.437], [0.013, 7.824, 19.738], [7.001, 10.415, 20.021], [9.981, 6.535, 14.568], [8.548, 4.434, 15.85]]}, "structure_after_r2SCAN": {"cell_angstrom": [10.5, 10.5, 29.0], "elements": "O Si O O Si O O O Si O O O Si Si O O Si O O Si Si Si O O O O O O O Si Si O O Si O Si Si O Si O O O O O O O Si O O Si O Si O Si O Si O O O Si O O O Si O O Si Si O O O O O O Hf O O Hf O Hf O Hf O O Hf O O O O O O Hf O O Hf Hf O O Hf O Hf O O O O O O Hf Hf Hf O Hf O Hf Hf O Hf O O O O Hf O O O Hf Hf O O Hf O O O Hf O O Hf O O O Hf O O O O O O Tb Ti O O Ti Ti O O O Ti O O O O Tb O O O Ti Ti", "tags": "11101001111001111000000001101101110011010000100011111010011010010000101122212222121121212211212111112211211111222112112211221221122212111222122111111111111111111111111", "positions_angstrom": [[0.196, 8.423, 12.535], [9.267, 9.194, 12.306], [5.902, 6.095, 9.178], [5.727, 4.44, 7.336], [3.914, 8.171, 11.593], [9.86, 3.636, 5.936], [4.069, 10.345, 7.675], [9.222, 9.431, 10.632], [0.965, 1.756, 11.867], [6.828, 3.811, 9.663], [5.384, 7.715, 12.138], [3.89, 1.062, 5.332], [5.192, 7.603, 6.12], [6.269, 0.938, 10.835], [0.881, 4.746, 9.964], [3.192, 5.775, 9.174], [1.592, 6.041, 9.281], [2.062, 2.992, 5.685], [9.553, 6.292, 6.094], [6.739, 4.906, 8.494], [4.602, 10.347, 6.13], [10.162, 10.208, 6.562], [0.714, 2.523, 7.872], [4.682, 3.587, 5.248], [3.867, 2.398, 7.591], [8.759, 10.178, 13.495], [2.559, 1.727, 12.19], [0.279, 1.008, 5.765], [8.909, 2.315, 9.058], [8.47, 8.632, 9.398], [3.622, 2.554, 5.971], [1.164, 7.272, 10.274], [5.067, 1.372, 11.846], [6.775, 8.284, 11.546], [6.201, 0.14, 6.297], [4.479, 6.776, 8.964], [1.109, 7.258, 11.911], [0.586, 1.51, 10.295], [4.22, 1.172, 8.617], [3.261, 0.976, 9.879], [7.399, 4.626, 5.36], [4.439, 8.884, 5.422], [8.222, 4.952, 7.807], [5.248, 6.187, 5.326], [5.726, 1.158, 9.31], [1.017, 6.368, 7.802], [5.783, 4.693, 5.744], [9.318, 7.638, 8.43], [10.173, 4.959, 16.089], [0.048, 4.506, 11.339], [3.565, 9.726, 11.88], [3.594, 0.79, 11.462], [0.319, 0.611, 12.725], [8.778, 4.847, 6.261], [6.545, 9.918, 11.353], [7.301, 9.563, 6.8], [8.658, 9.953, 6.021], [3.25, 9.123, 16.096], [2.701, 7.322, 12.275], [10.303, 7.266, 7.186], [7.545, 1.858, 11.194], [10.142, 0.188, 8.116], [4.367, 7.405, 7.491], [8.114, 3.056, 10.25], [7.586, 9.566, 8.402], [0.325, 8.695, 6.532], [10.347, 1.604, 8.884], [0.586, 2.57, 6.257], [9.008, 4.18, 10.986], [6.732, 8.081, 6.397], [7.339, 7.739, 10.142], [4.143, 7.985, 9.996], [8.78, 8.271, 21.662], [5.28, 5.549, 21.862], [1.781, 7.023, 23.247], [3.475, 3.86, 16.744], [3.522, 0.627, 23.671], [10.527, -0.814, 22.141], [5.273, 3.019, 21.665], [10.527, 4.435, 22.148], [0.055, 8.9, 15.963], [5.282, 7.022, 23.252], [3.004, 4.407, 19.678], [8.814, 7.06, 14.988], [7.028, -0.815, 22.148], [6.296, 1.182, 16.053], [7.026, 0.624, 23.676], [10.55, 1.602, 19.833], [10.53, 8.318, 23.614], [1.778, 5.548, 21.859], [0.256, 5.858, 12.278], [8.793, 2.843, 19.583], [1.777, 0.299, 21.855], [7.756, 9.578, 16.104], [8.774, 1.771, 23.252], [1.924, 7.778, 19.632], [3.745, 6.888, 19.223], [6.004, 1.768, 18.522], [6.995, 0.178, 17.836], [3.538, 9.304, 19.914], [1.775, 1.77, 23.248], [7.033, 8.318, 23.624], [5.62, 8.574, 14.795], [1.657, 6.351, 17.787], [3.53, 5.878, 23.671], [5.155, -1.013, 17.809], [1.116, 3.514, 17.801], [5.32, 2.749, 16.972], [10.438, 0.096, 18.523], [1.897, 7.648, 16.198], [10.527, 0.624, 23.672], [3.528, 4.435, 22.146], [8.779, 5.549, 21.86], [3.245, -0.153, 17.884], [1.705, 2.819, 19.632], [8.777, 0.302, 21.859], [10.474, 5.254, 18.178], [8.655, 1.205, 18.342], [3.532, 8.321, 23.623], [10.531, 5.876, 23.676], [1.624, 9.01, 18.095], [8.858, 7.885, 19.643], [5.285, 8.269, 21.666], [5.278, 0.298, 21.862], [7.311, 4.205, 19.966], [8.781, 7.022, 23.249], [7.027, 4.434, 22.15], [10.409, 4.16, 19.983], [1.172, 6.713, 14.642], [3.527, -0.815, 22.145], [7.018, 3.067, 23.626], [1.784, 8.27, 21.662], [1.124, 0.817, 17.028], [5.274, 1.773, 23.251], [7.09, 6.843, 19.824], [10.554, 9.33, 20.096], [5.432, 8.126, 19.477], [8.769, 3.021, 21.668], [7.032, 5.875, 23.677], [1.775, 3.02, 21.665], [7.085, 5.377, 18.29], [10.52, 3.067, 23.622], [3.523, 3.07, 23.623], [5.249, 4.614, 18.261], [8.022, 8.085, 12.531], [8.858, 6.674, 17.778], [8.968, 2.007, 15.513], [6.736, -0.135, 14.378], [2.112, 2.453, 16.47], [2.781, 1.333, 19.104], [6.078, 7.185, 17.583], [4.918, 8.048, 16.302], [3.554, 5.223, 18.078], [1.416, 2.36, 14.918], [8.874, 4.42, 14.069], [0.601, 3.299, 12.208], [8.936, 8.214, 16.389], [3.718, 1.38, 16.593], [8.953, 9.207, 18.146], [8.77, 4.026, 17.922], [6.851, 4.033, 16.326], [10.482, 0.609, 14.875], [3.724, 6.628, 16.354], [0.068, 6.772, 19.71], [6.97, 9.515, 19.829], [10.016, 5.83, 14.478], [8.626, 3.707, 15.742]]}, "notes_on_the_results": {"known_limit": "Where our DFT code holds a lanthanide's 4f shell in the core, it uses pslibrary's PAW files with an added f projector. That projector was set by agreement with VASP, so a repeat in VASP isn't wholly independent. "}, "run_times": ["melt and quench of 2 cells with the learned potential PET-MAD, 64 runs (167 atoms): 2,082 to 5,155 s each on 4 vCPUs (AMD EPYC, Intel Xeon).", "r²SCAN relaxation in our DFT code, 128 runs (167 atoms): 120 to 1,335 s each on 16 vCPUs (AMD EPYC, Intel Xeon).", "HSE06 single point in our DFT code, 4 runs (167 atoms): 457 to 1,070 s each on 16 vCPUs (AMD EPYC, Intel Xeon)."]}